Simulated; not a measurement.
{"formula": "ScAl2F9", "space_group": "P-3m1", "property": "Seebeck coefficient against doping and temperature", "of": {"carriers": "holes"}, "method": {"name": "Boltzmann equation at a constant relaxation time, on r²SCAN's bands with spin–orbit coupling", "program": "The DFT code and BoltzTraP2 26.3.1", "known_error": "In our only tests with gaps over 1 eV in r²SCAN, on three oxides and TiCoSb, whose gaps reach 2.2 eV, it fell short of all 14 measured coefficients, typically by a third."}, "notes": ["BoltzTraP2 interpolated the bands from 188 k-points that symmetry leaves distinct, and misses further points near the edges by about 1 meV.", "Each mass is that of one parabolic band with as many holes and the same conductivity or Seebeck coefficient.", "The values without an axis are for grains of all orientations side by side.", "While one sign of carrier conducts, the coefficient depends on how the relaxation time changes with energy, and not on its length. The second set of values has scattering in proportion to the density of states, which in doped crystals missed measurements by more, nearly always falling short, and sometimes had the wrong sign.", "Doping only moves the Fermi level in the static crystal's bands, which is crude at 10²¹ per cm³. Phonon drag and polarons are left out, and whether the crystal can be so doped or so heated isn't calculated.", "The remaining notes are on the crystal's structure and ground state.", "The gap of a halide in r²SCAN is typically 25 to 35% too narrow, by our tests."], "caution": "Some of these results are doubtful; see the notes after them.", "values": {"net_doping_per_cm3": [1e+18, 1e+19, 1e+20, 1e+21], "seebeck_coefficient_microvolt_per_K": {"300 K": [810, 612, 414, 216], "600 K": [861, 663, 464, 265], "900 K": [891, 692, 494, 295]}, "seebeck_coefficient_with_scattering_by_density_of_states_microvolt_per_K": {"300 K": [788, 590, 393, 204], "600 K": [853, 654, 456, 258], "900 K": [884, 685, 487, 288]}, "seebeck_coefficient_by_axis_microvolt_per_K": {"a": {"300 K": [811, 613, 414, 217], "600 K": [864, 665, 467, 268], "900 K": [894, 696, 497, 299]}, "c": {"300 K": [808, 610, 412, 214], "600 K": [855, 657, 458, 259], "900 K": [883, 685, 486, 287]}}, "conductivity_over_relaxation_time_1e18_per_ohm_m_s": {"300 K": [0.008, 0.08, 0.8, 7.9], "600 K": [0.0072, 0.072, 0.72, 7.1], "900 K": [0.0065, 0.065, 0.65, 6.4]}, "conductivity_over_relaxation_time_by_axis_1e18_per_ohm_m_s": {"a": {"300 K": [0.0082, 0.082, 0.82, 8.2], "600 K": [0.0076, 0.076, 0.75, 7.5], "900 K": [0.0069, 0.068, 0.68, 6.8]}, "c": {"300 K": [0.0075, 0.075, 0.75, 7.4], "600 K": [0.0066, 0.066, 0.66, 6.5], "900 K": [0.0057, 0.057, 0.57, 5.6]}}, "fermi_level_below_the_valence_band_top_eV": {"300 K": [-0.18, -0.12, -0.06, 0.01], "600 K": [-0.41, -0.29, -0.17, -0.04], "900 K": [-0.65, -0.47, -0.3, -0.11]}, "conductivity_mass_in_electron_masses": {"300 K": [3.5, 3.5, 3.5, 3.6], "600 K": [3.9, 3.9, 3.9, 4.0], "900 K": [4.4, 4.4, 4.4, 4.4]}, "seebeck_mass_in_electron_masses": {"300 K": [12, 12, 12, 11], "600 K": [8.6, 8.6, 8.6, 8.3], "900 K": [7.2, 7.2, 7.2, 7.0]}, "highest_power_factor_over_relaxation_time_1e10_W_per_m_K2_s": {"300 K": 37, "600 K": 50, "900 K": 56}, "doping_at_that_power_factor_per_cm3": {"300 K": 1e+21, "600 K": 1e+21, "900 K": 1e+21}, "seebeck_coefficient_at_that_power_factor_microvolt_per_K": {"300 K": 216, "600 K": 265, "900 K": 295}, "gap_of_these_bands_eV": 7.44}, "structure": {"cell": {"a": 5.269, "c": 6.531}, "sites": [["Sc", "1a", 0, 0, 0], ["Al", "2d", "1/3", "2/3", 0.3471], ["F", "3f", 0.5, 0, 0.5], ["F", "6i", 0.1749, 0.8251, 0.1843]], "relaxed_in": "r²SCAN", "starting_structure": "a calculated one, made by putting other elements into a structure from the Materials Project or the Crystallography Open Database and relaxing it with the learned potential PET-OMat"}, "ground_state": {"method": "r²SCAN", "program": "dft", "energy_above_hull_meV_per_atom": 15, "magnetic_order": "none"}, "notes_on_the_results": {"notes": ["The bands have a gap of 7.44 eV, against a gap of 7.45 eV without spin–orbit coupling.", "Within 0.3 eV of their top, the valence bands have maxima at A (one valley, shared by 2 bands) and at A (one valley, 0.04 eV lower). Valleys with a barrier of under 15 meV between them count as one.", "The highest power factor is sought among the dopings of 10¹⁷ to 10²¹ per cm³ that give the coefficient the carriers' own sign, and leave the Fermi level within 0.5 eV of the gap. At 300, 600 and 900 K it is still rising at one of those limits."]}, "run_times": {"this_property": ["r²SCAN+SOC single point with band energies, 2 runs (12 atoms, 72 k-points): 8 s (bands at 38 k-points) and 19 s (bands at 190 k-points) on 16 vCPUs (AMD EPYC).", "BoltzTraP2, band interpolation and Boltzmann transport (12 atoms, 16 bands, 188 irreducible k-points): 6 s on 4 vCPUs (AMD EPYC).", "BoltzTraP2, band interpolation and search for valleys (12 atoms, 16 bands, 188 irreducible k-points): 2 s on 4 vCPUs (AMD EPYC).", "Together these used 7.7 vCPU-minutes."]}}